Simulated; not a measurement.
{"formula": "Rb4KTl3Cl8", "space_group": "R-3m", "property": "orbital make-up of the electronic states", "method": {"name": "r²SCAN+rVV10, with Löwdin's projections of the states", "program": "our DFT code", "known_error": "In our tests on 61 crystals, our DFT code and VASP agreed within 0.05 eV on a centre and 1 point on a share nine times in ten, but another choice of orbitals often changes a share by 10 to 60% of itself, and typically moves a centre by 0.1 eV, or by 0.3 for an early metal's d and 0.7 for a metal's p."}, "notes": ["Our DFT code projects the states on free atoms' orbitals, made orthogonal by Löwdin's method, and our own script averages over energy, so counts and shares are approximate.", "A shell's centre is the mean energy of the middle 80% of its filled states, over all its element's atoms, and its marks are the means around their 10% and 90% points. Its count includes its share of the bonds, so a formally empty shell has one too.", "Energies are from the valence-band top, and states are counted down to −17 eV. A shell may have gaps between its marks, so its centre is a mean and needn't be a level. Weight in a distant band can pull a mark far out, and the centre too.", "The shares of the highest filled and the lowest empty state are means over any states that are degenerate with them. Those within 0.3 eV can differ, since a flatter band nearby can outweigh that state.", "The rest of the states lies in shells that aren't named, such as most elements' outer s, or in no orbital, as between the atoms. Most metals' empty p shells aren't projected on, so their neighbours' counts and shares take in part of that weight.", "These states are calculated without spin–orbit coupling, which would split Rb 4p and Tl 6p.", "The remaining notes are on the crystal's structure and ground state.", "Without spin–orbit coupling, the gap in r²SCAN+rVV10 of a halide of Tl or Pb is typically about 10% too narrow.", "With spin–orbit coupling a gap in r²SCAN+rVV10 is usually too narrow, so it needn't be nearer the real one than the gap without."], "structure": {"cell": {"a": 9.122, "c": 22.239}, "sites": [["Rb", "3a", 0, 0, 0], ["Rb", "9e", 0.5, 0, 0], ["K", "3b", 0, 0, 0.5], ["Tl", "9d", 0.5, 0, 0.5], ["Cl", "6c", 0, 0, 0.2487], ["Cl", "18h", 0.1644, 0.8356, 0.5808]], "relaxed_in": "r²SCAN+rVV10", "starting_structure": "a calculated one from the Alexandria database"}, "values": {"filled_shells": {"Rb 4p": {"electrons_per_atom": 6.0, "centre_eV": -9.07, "lower_mark_eV": -9.2, "upper_mark_eV": -9.0}, "K 3p": {"electrons_per_atom": 6.0, "centre_eV": -11.79, "lower_mark_eV": -11.8, "upper_mark_eV": -11.8}, "Tl 6s": {"electrons_per_atom": 1.9, "centre_eV": -2.87, "lower_mark_eV": -3.9, "upper_mark_eV": -0.1}, "Tl 6p": {"electrons_per_atom": 0.8, "centre_eV": null, "lower_mark_eV": null, "upper_mark_eV": -1.5}, "Cl 3p": {"electrons_per_atom": 5.7, "centre_eV": -1.38, "lower_mark_eV": -2.2, "upper_mark_eV": -0.7}}, "shares_within_0.3_eV_of_the_valence_band_top_percent": {"Cl 3p": 67, "Tl 6s": 30, "the rest": 3}, "shares_within_0.3_eV_of_the_conduction_band_bottom_percent": {"Tl 6p": 64, "Cl 3p": 4, "the rest": 32}, "shares_of_the_highest_filled_state_percent": {"Cl 3p": 67, "Tl 6s": 31, "the rest": 2}, "shares_of_the_lowest_empty_state_percent": {"Tl 6p": 61, "Cl 3p": 2, "the rest": 37}}, "ground_state": {"method": "r²SCAN+rVV10", "program": "our DFT code", "energy_above_hull_meV_per_atom": 19, "magnetic_order": "none"}, "notes_on_the_results": {"notes": ["Part of Tl 6p lies far down, among the s bands, which pull its lower mark down to −13.6 eV, and can pull its centre too, which comes out at −3.87 eV, so neither is given as a value.", "The highest energy at which Rb 4p holds most of the states is −8.95 eV, and the next band begins 4.95 eV above that. The highest energy at which K 3p holds most of the states is −11.75 eV, and the next band begins 2.30 eV above that."]}, "run_times": {"this_property": ["Our DFT code, r²SCAN+rVV10 single point with density of states (16 atoms, 4×4×4 k-mesh, 8×8×8 k-mesh for the density of states): 51 s on 16 vCPUs (Intel Xeon)."]}}